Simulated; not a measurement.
{"formula": "YRh3B2", "space_group": "P6/mmm", "property": "vacancy", "of": {"defect": "B vacancy", "charge": 0}, "method": {"name": "r²SCAN supercell, relaxed in a fixed cell", "program": "dft", "known_error": "In 25 pure metals the vacancy's energy was 0.3 eV from the measured one on average and up to 1.1 eV off; no alloy or metallic compound was checked, and of magnetic compounds only two oxides, whose O vacancies were 0.3 and 0.9 eV too high."}, "notes": ["It is in a supercell of 54 atoms that repeats every 9.3 Å.", "In the compound the chemical potential of B is at most its element's, and wherever it is lower, the vacancy costs less by as much."], "values": {"formation_energy_with_its_atom_put_in_its_element_eV": 0.76, "the_same_with_no_atom_moved_eV": 1.14, "element_as": "α-rhombohedral B (space group R-3m)", "change_of_net_moment_muB": 0.0}, "structure": {"cell": {"a": 5.394, "c": 3.114}, "sites": [["Y", "1a", 0, 0, 0], ["Rh", "3g", 0.5, 0, 0.5], ["B", "2c", "1/3", "2/3", 0]], "relaxed_in": "r²SCAN", "starting_structure": "a calculated one from the Materials Project"}, "ground_state": {"method": "r²SCAN", "program": "dft", "energy_above_hull_meV_per_atom": 2, "magnetic_order": "none"}, "notes_on_the_results": {"notes": ["Relaxing moves the nearest atoms: 6 Rh by 0.08 Å outwards.", "A learned potential (PET-OMat) gave DFT its first guess, and found no other low minimum by pushing the atoms around this vacancy."]}, "run_times": {"this_property": ["The learned potential PET-OMat, relaxations of a supercell with a vacancy (53 atoms, 1 defect position): 24 s on 16 vCPUs (Intel Xeon).", "r²SCAN relaxation in a fixed cell, 2 runs (3×3×3 k-mesh, 4 steps): 16 s (53 atoms) and 34 s (54 atoms) on 16 vCPUs.", "r²SCAN single point, 3 runs (53 atoms): from 40 s (3×3×3 k-mesh, spin-polarised) to 1.8 min (6×6×6 k-mesh) on 16 vCPUs (Intel Xeon), summing to 3.2 min.", "r²SCAN single point, 3 runs: from 5 s (6 atoms, 243 k-points) to 80 s (53 atoms, 3×3×3 k-mesh) on 4 vCPUs (Intel Xeon), summing to 98 s.", "Together these used 77 vCPU-minutes.", "Its runs, timed or not, include those on the perfect crystal, but not any shared ones behind its element's energy."]}}